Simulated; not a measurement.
{"formula": "CeCo3B2", "space_group": "P6/mmm", "property": "sound speeds, the Debye temperature, and rough estimates of the thermal conductivity", "method": {"name": "Christoffel's equation for sound, starting from the crystal as relaxed in PBE+D3", "program": "dft", "run_in": "PBE+D3", "by_quantity": ["Debye temperature, longitudinal speed of sound, transverse speed of sound: PBE+D3, from the elastic constants"], "in_general": "The elastic constants, from strained cells in the ground state's own method, give the speeds and the Debye temperature. Cahill's model gives the conductivity of a glass, and Slack's formula a rough one for the crystal, with no scattering calculated and the anharmonicity guessed from Poisson's ratio. In our test on 51 measured crystals, with r²SCAN's elastic constants, Slack's was typically off by a factor of 2.6, either way. The ground state's own program gives the stresses. Our own scripts fit the elastic constants to them, and apply the published formulas."}, "structure": {"cell": {"a": 4.991, "c": 2.988}, "sites": [["Ce", "1a", 0, 0, 0], ["Co", "3g", 0.5, 0, 0.5], ["B", "2c", "1/3", "2/3", 0]], "relaxed_in": "PBE+D3", "starting_structure": "a measured one from the Crystallography Open Database"}, "values": {"longitudinal_sound_speed_of_a_polycrystal_in_km/s": 6.69, "shear_sound_speed_of_a_polycrystal_in_km/s": 3.76, "Debye_mean_of_the_sound_speeds_in_km/s": 4.17, "highest_sound_speed_in_any_direction_in_km/s": 6.89, "lowest_sound_speed_in_any_direction_in_km/s": 3.3, "acoustic_impedance_of_a_polycrystal_in_MRayl": 58.3, "Debye_temperature_from_the_elastic_constants_in_K": 563, "least_lattice_thermal_conductivity_at_300_K_by_Cahill's_model_in_W/(m_K)": 1.31, "lattice_thermal_conductivity_at_300_K_by_Slack's_formula_in_W/(m_K)": null}, "notes_on_the_results": {"notes": ["Sound, from the elastic constants by the DFT code's PBE+D3: in a polycrystal 6.69 km/s lengthwise and 3.76 in shear, from a bulk modulus of 225 GPa, a shear modulus of 123 GPa and a density of 8.72 g/cm³. Its acoustic impedance is 58.3 MRayl.", "The three waves' speeds in km/s are 6.89, 4.24 and 3.75 along a; 6.03, 3.75 and 3.75 along c. Over all directions they range from 3.30 to 6.89.", "Debye temperature: 563 K, from a mean speed of 4.17 km/s, which is over the single crystal's directions and weights the slowest waves most.", "Cahill's model gives 1.31 W/(m K) at 300 K for the conductivity that its lattice would have as a glass, which is roughly the least that it could have.", "In PBE+D3 it is a metal, whose electrons carry and scatter heat, so Slack's estimate is left out."]}, "run_times": {"this_calculation": ["PBE+D3 relaxation in a fixed cell for the elastic constants, 4 runs (6 atoms, 4,508 k-points): from 4 s (1 step) to 2.3 min (3 steps) on 16 vCPUs, summing to 3.1 min."]}}